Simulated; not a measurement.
{"formula": "C6H16Cl2N2O3", "space_group": "P2_1", "property": "effective masses", "method": {"name": "r²SCAN+rVV10 without spin–orbit coupling or phonons, as the bare bands' conductivity masses, averaged over each edge's carriers at 300 K", "program": "The DFT code and BoltzTraP2 26.3.1"}, "notes": ["A carrier's mass is the harmonic mean over directions.", "The distance to the next band is the least at one k-point, among the states within 0.1 eV of the edge.", "A density-of-states mass gives the effective density of states at 300 K, and can lie under the conductivity mass where a band isn't parabolic.", "The remaining notes are on the crystal's structure and ground state.", "In a crystal of molecules, the gap in r²SCAN+rVV10 was typically 35 to 45% narrower than by G₀W₀ in our tests."], "structure": {"cell": {"a": 8.579, "b": 7.054, "c": 9.656, "beta": 106.61}, "sites": [["C", "2a", 0.0141, 0, 0.3476], ["C", "2a", 0.0542, 0.5817, 0.804], ["C", "2a", 0.1574, 0.7075, 0.2993], ["C", "2a", 0.177, 0.8996, 0.3722], ["C", "2a", 0.2201, 0.676, 0.8236], ["C", "2a", 0.2597, 0.8148, 0.9481], ["H", "2a", 0.03, 0.1886, 0.1777], ["H", "2a", 0.0329, 0.1172, 0.4248], ["H", "2a", 0.0675, 0.474, 0.8884], ["H", "2a", 0.072, 0.4024, 0.6253], ["H", "2a", 0.0713, 0.6196, 0.335], ["H", "2a", 0.1137, 0.7221, 0.1822], ["H", "2a", 0.2075, 0.0643, 0.9946], ["H", "2a", 0.2194, 0.7525, 0.7249], ["H", "2a", 0.2592, 0.987, 0.3296], ["H", "2a", 0.2875, 0.9904, 0.5635], ["H", "2a", 0.3171, 0.5035, 0.2596], ["H", "2a", 0.3362, 0.5355, 0.4332], ["H", "2a", 0.3413, 0.4451, 0.7623], ["H", "2a", 0.3559, 0.4521, 0.9408], ["H", "2a", 0.4133, 0.6959, 0.3444], ["H", "2a", 0.4644, 0.601, 0.8691], ["O", "2a", 0.1653, 0.9666, 0.9178], ["O", "2a", 0.2499, 0.8664, 0.5224], ["O", "2a", 0.3647, 0.7884, 0.0612], ["N", "2a", 0.3155, 0.6059, 0.3358], ["N", "2a", 0.353, 0.5342, 0.851], ["Cl", "2a", 0.3211, 0.2792, 0.1154], ["Cl", "2a", 0.3418, 0.2958, 0.5779]], "relaxed_in": "r²SCAN+rVV10", "starting_structure": "a measured one from the Crystallography Open Database"}, "values": {"electron_mass_mₑ": 19, "electron_masses_by_direction_mₑ": {"at 9° from c": 15, "along b": 17, "at 9° from the normal to the bc plane": 33}, "electron_density_of_states_mass_mₑ": 10, "effective_density_of_conduction_states_at_300_K_per_cm3": 8e+20, "conduction_bottom_at": "Γ", "distance_to_the_next_conduction_band_eV": 0.0, "hole_mass_mₑ": 11, "hole_masses_by_direction_mₑ": {"at 4° from a": 7.1, "along b": 10, "at 4° from the normal to the ab plane": 33}, "hole_density_of_states_mass_mₑ": 8.0, "effective_density_of_valence_states_at_300_K_per_cm3": 5.6e+20, "valence_top_at": "Γ", "distance_to_the_next_valence_band_eV": 0.0}, "ground_state": {"method": "r²SCAN+rVV10", "program": "dft", "energy_above_hull_meV_per_atom": 122, "magnetic_order": "none"}, "notes_on_the_results": {"on_the_method": {"known_error": "We have no test on crystals of molecules or on bands as narrow as its electrons' and holes', whose masses depend strongly on the functional, and whose real carriers often hop as small polarons."}}, "run_times": {"this_property": ["r²SCAN+rVV10 single point with band energies, 5 runs (58 atoms, 24 k-points): from 17 s (bands at 17 k-points) to 95 s (bands at 320 k-points) on 16 vCPUs, summing to 4.8 min.", "BoltzTraP2, band interpolation and Boltzmann transport (58 atoms, 9 bands, 169 irreducible k-points): 4 s on 4 vCPUs (Intel Xeon).", "Together these used 76 vCPU-minutes."]}}